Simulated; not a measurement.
{"formula": "TlCoF3", "space_group": "Pm-3m", "property": "effective masses", "method": {"name": "r²SCAN+U without spin–orbit coupling or phonons, as the bare bands' conductivity masses, averaged over each edge's carriers at 300 K", "program": "The DFT code and BoltzTraP2 26.3.1"}, "notes": ["The distance to the next band is the least at one k-point, among the states within 0.1 eV of the edge.", "The masses are averaged over magnetic domains.", "The moments are held in their order, which a real crystal may have lost at 300 K. Another order, even of nearly the same energy, can halve or double a heavy mass.", "These masses can depend strongly on the U, and with the same U two codes differed by a quarter in one of our tests. Real carriers in such a crystal may hop as small polarons, which are left out.", "The remaining notes are on the crystal's structure and ground state.", "In our tests on five chlorides and bromides, the gap in r²SCAN with a U was up to 1.5 eV too narrow. We have tested no fluoride, whose gap may be several eV too narrow.", "r²SCAN+U can choose the wrong magnetic order, or give one to a crystal that really has none."], "caution": "Some of these results are doubtful; see the notes after them.", "structure": {"cell": {"a": 4.136}, "sites": [["Tl", "1a", 0, 0, 0], ["Co", "1b", 0.5, 0.5, 0.5], ["F", "3c", 0, 0.5, 0.5]], "relaxed_in": "r²SCAN+U (U = 2.3 eV on Co)", "starting_structure": "a calculated one from the Materials Cloud three-dimensional crystals database, as copied in the data set Massive Atomic Diversity"}, "values": {"electron_mass_mₑ": 44, "electron_density_of_states_mass_mₑ": 15, "effective_density_of_conduction_states_at_300_K_per_cm3": 1.4e+21, "distance_to_the_next_conduction_band_of_its_spin_eV": 0.05, "hole_mass_mₑ": 8.1, "hole_density_of_states_mass_mₑ": 15, "effective_density_of_valence_states_at_300_K_per_cm3": 1.4e+21, "distance_to_the_next_valence_band_of_its_spin_eV": 0.0}, "ground_state": {"method": "r²SCAN+U", "program": "dft", "energy_above_hull_meV_per_atom": 0, "magnetic_order": "antiferromagnetic"}, "notes_on_the_results": {"notes": ["HSE06 puts a band edge in another valley, so the masses may differ from these.", "The magnetic cell is twice as large as the crystal's primitive cell. That folds the bands, so the next band can be the same one, brought from another wavevector."], "on_the_method": {"known_error": "We have no test on magnets or on bands as narrow as its electrons' and holes', whose masses depend strongly on the functional and the U, and whose real carriers often hop as small polarons."}}, "run_times": {"this_property": ["r²SCAN+U single point with band energies, 5 runs (10 atoms, 7×7×7 k-mesh, spin-polarised): from 8 s (bands at 44 k-points) to 14 s (bands at 320 k-points) on 16 vCPUs (AMD EPYC), summing to 52 s.", "BoltzTraP2, band interpolation and Boltzmann transport (10 atoms, 10 bands, 283 irreducible k-points): 8 s on 4 vCPUs (AMD EPYC).", "Together these used 14 vCPU-minutes."]}}